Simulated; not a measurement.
{"formula": "RhPtSn2", "space_group": "Pmc2_1", "property": "relaxed structure and formation energy", "method": {"name": "r²SCAN", "program": "our DFT code", "known_error": "On alloys and other crystals with few anions or none in our tests, it missed measured formation enthalpies by 0.05 eV per atom and volumes by 1.5% on average. Its competing phases and elements may have used any of our builds. Put on one zero, their energies agreed within 0.13 meV per atom in nine of ten, but about one magnetic run in fifty ended in another state."}, "notes": ["A learned potential took the relaxation's first steps, and DFT finished it. No distortion of lower symmetry was looked for, except any that an order of spins or orbitals brings, so the crystal may be unstable against one.", "The values with spin–orbit coupling rest on a further run, with no atom moved. All the others leave it out. In our tests on six compounds, our DFT code and VASP differed by 0.01 eV per atom on average in the coupling's effect on the formation energy.", "The hull is built from a list of measured and predicted phases of these elements, in the same method. Most of those were relaxed by a learned potential and then loosely by DFT, which in a few left the potential's cell as it was.", "In our tests the cohesive energies of 22 transition metals missed by 0.4 eV per atom on average, and a compound carries its elements' errors in proportion.", "The states at the Fermi level are averaged over about 0.1 eV.", "A label such as Sn1 counts that element's sites, in the structure's order.", "The formation energy is relative to fcc Rh, fcc Pt and grey Sn.", "r²SCAN puts grey tin, the reference for Sn, about 0.1 eV per atom too far below white tin, the metal (against the real difference in Mehl et al., arXiv:2010.07168). So a metal's formation energy can be about 0.1 eV too high for each Sn atom, as our fit to measured intermetallics also finds, with a wide scatter. That changes its energy above the hull only where elemental Sn is a competing phase."], "values": {"formation_energy_eV_per_atom": -0.546, "energy_above_hull_meV_per_atom": 19, "cohesive_energy_eV_per_atom": 4.96, "band_gap_eV": 0.0, "states_at_fermi_level_per_eV_per_atom": 0.23, "unenhanced_sommerfeld_coefficient_mJ_per_K2_per_mol_of_atoms": 0.55, "density_g_per_cm3": 11.58, "volume_Å3_per_atom": 19.2, "magnetic_order": "none", "formation_energy_with_spin_orbit_eV_per_atom": -0.523, "band_gap_with_spin_orbit_eV": 0.0, "states_at_fermi_level_with_spin_orbit_per_eV_per_atom": 0.23, "dimensions_of_bonding": 3, "is_polar": true, "nearest_neighbours_Å": {"Rh–Sn": 2.63, "Pt–Sn": 2.68}, "neighbours": {"Rh": "6 Sn at 2.63 to 2.70 Å and 2 Rh at 2.93 Å", "Pt": "6 Sn at 2.68 to 2.85 Å and 2 Pt at 2.94 Å", "Sn1": "2 Rh at 2.63 and 2.69 Å, 4 Pt (2 at 2.72 and 2 at 2.76 Å) and 2 Sn at 3.30 Å", "Sn2": "4 Rh (2 at 2.66 and 2 at 2.70 Å), 2 Pt at 2.68 and 2.85 Å and 2 Sn at 3.30 Å"}, "shortest_distances_of_other_pairs_Å": {"Rh–Pt": 3.44}, "lowest_mixture_of_other_formulas": [{"formula": "RhPt3Sn4", "space_group": "P2/m", "share_of_atoms": 0.5, "formation_energy_eV_per_atom": -0.585, "structure_is_by_analogy": true}, {"formula": "Rh3PtSn4", "space_group": "Pm", "share_of_atoms": 0.5, "formation_energy_eV_per_atom": -0.528, "structure_is_by_analogy": true}], "energy_above_that_mixture_meV_per_atom": 11}, "structure": {"cell": {"a": 3.987, "b": 6.672, "c": 5.774}, "sites": [["Rh", "2a", 0, 0.0373, 0], ["Pt", "2b", 0.5, 0.4582, 0.0128], ["Sn", "2a", 0, 0.3294, 0.3071], ["Sn", "2b", 0.5, 0.1516, 0.7132]], "relaxed_in": "r²SCAN", "before_relaxation": {"source": "a calculated one from the Open Quantum Materials Database", "space_group": "Pmc2_1", "cell": {"a": 3.918, "b": 6.565, "c": 5.994}, "sites": [["Rh", "2a", 0, 0.0508, 0], ["Pt", "2b", 0.5, 0.4432, 0.0157], ["Sn", "2a", 0, 0.3312, 0.3183], ["Sn", "2b", 0.5, 0.1511, 0.705]]}}, "notes_on_the_results": {"notes": ["The crystal lies 19 meV per atom above another structure of this formula, one built by analogy with a form of IrPtSn₂, in space group P-3m1. That structure has a formation energy of −0.565 eV per atom and 19.6 Å³ per atom, and is listed with 4 atoms in its primitive cell. On its own mesh of k-points, that structure's gap is zero in r²SCAN.", "The relaxed crystal is itself among the listed phases, one from OQMD.", "No lower state came from starting with parallel spins."]}, "run_times": {"relaxation_and_ground_state": ["The learned potential PET-MAD, first guess at the structure, which DFT may not use (8 atoms): 11 s on 4 vCPUs (AMD EPYC).", "Our DFT code, r²SCAN single point, 5 runs (8 atoms): from 12 s (210 k-points, light settings) to 31 s (540 k-points) on 4 vCPUs (AMD EPYC), summing to 99 s.", "Our DFT code, r²SCAN relaxation (8 atoms, 240 k-points, 7 steps): 16 s on 16 vCPUs (AMD EPYC).", "Our DFT code, r²SCAN single point with band energies (8 atoms, 280 k-points, bands at 256 k-points): 12 s on 16 vCPUs (AMD EPYC).", "Our DFT code, r²SCAN single point with density of states (8 atoms, 128 k-points, 1,024-point k-mesh for the density of states): 29 s on 4 vCPUs (AMD EPYC).", "Our DFT code, r²SCAN+SOC single point with density of states (8 atoms, 128 k-points, 1,024-point k-mesh for the density of states): 1.8 min on 16 vCPUs (AMD EPYC).", "Together these used 45 vCPU-minutes."]}}